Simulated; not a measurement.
{"formula": "Gd2CuSi3", "space_group": "Fmmm", "property": "Mössbauer parameters", "of": {"nucleus": "155Gd"}, "method": {"name": "r²SCAN", "program": "dft", "known_error": "In our tests its isomer shifts missed 17 measured ones by 0.02 mm/s on average, of a range of 0.7."}, "notes": ["The parameters are for atoms at rest. Velocities are for the γ ray of 86.5 keV. The coupling is eQVzz, for the ground level's tabulated quadrupole moment Q of +1270 mb (Stone, IAEA, INDC(NDS)-0833, 2021). A site's number counts its element's sites in the structure's order.", "The isomer shift is against a source in SmPd₃, from the density at the nucleus by a straight line that is fitted to the measured shifts of 17 sites. Thirteen of those sites are in closely related silicides, and none is in an oxide. In our tests on three metals, Vzz was 0.4 to 1.6 times the measured one.", "Spin–orbit coupling is left out, which can move the gradients at and beside Gd. In our tests it moved some heavy elements' by next to nothing, and Bi's in Bi₂Se₃ by over half.", "The gradients are those of the magnetic state, whose order, uneven filling of the orbitals or slight distortion can give a site a gradient or an asymmetry that the structure's symmetry forbids.", "The remaining notes are on the crystal's structure and ground state.", "r²SCAN can choose the wrong magnetic order in a metal."], "structure": {"cell": {"a": 7.992, "b": 8.271, "c": 13.838}, "sites": [["Gd", "8f", 0.25, 0.25, 0.25], ["Gd", "8h", 0, 0.2439, 0], ["Cu", "8i", 0, 0, 0.3335], ["Si", "8i", 0, 0, 0.1692], ["Si", "16n", 0.2444, 0, 0.4154]], "relaxed_in": "r²SCAN", "starting_structure": "a guess, made by putting other elements into another crystal's structure, and relaxing or resizing it with learned potentials"}, "values": {"sites": {"Gd1": {"isomer_shift_mm_per_s": 0.56, "quadrupole_coupling_mm_per_s": -1.37, "Vzz_1e21_V_per_m2": -3.11, "asymmetry": 0.23, "Vzz_axis": "along a"}, "Gd2": {"isomer_shift_mm_per_s": 0.59, "quadrupole_coupling_mm_per_s": -1.69, "Vzz_1e21_V_per_m2": -3.85, "asymmetry": 0.13, "Vzz_axis": "along c"}}, "mean_isomer_shift_mm_per_s": 0.58}, "ground_state": {"method": "r²SCAN", "program": "dft", "energy_above_hull_meV_per_atom": 0, "magnetic_order": "antiferromagnetic"}, "notes_on_the_results": {"notes": ["No hyperfine field is given, since in our tests at Eu and Gd its contact part was 3 to 8 times the whole measured field."]}, "run_times": {"this_property": ["r²SCAN single point with electric field gradients, 2 runs (24 atoms, spin-polarised): 2.6 min (216 k-points) and 15 min (440 k-points) on 16 vCPUs (Intel Xeon)."]}}